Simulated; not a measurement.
{"material": "amorphous Co₆₂B₃₃Ni₅", "nominal_atomic_percent": {"B": 33.0, "Co": 62.0, "Ni": 5.0}, "how_its_cells_were_made": "The learned potential PET-OMat-S 1.0 cooled 4 melts of about 100 atoms (starting temperature 2400 to 2700 K) at 65 to 73 K/ps, with its pressure corrected to DFT's, to 45% of their starting temperature, and then to 300 K in a few ps. VASP, in r²SCAN at one k-point, with collinear spin from a ferromagnetic start, then relaxed each glass's atoms and volume at 0 K. So fast a quench leaves more disorder than a real glass has, and the composition may really crystallise or unmix.", "cell": "Number 3 of 4. One cell's values scatter about the glass's.", "atoms_in_the_cell": {"B": 33, "Co": 61, "Ni": 5}, "structure": {"method": "A learned potential's quench, relaxed in r²SCAN by VASP.", "cubic_cell_side_angstrom": 9.593, "positions_angstrom": {"B": [[1.98, 4.52, 8.2], [0.6, 0.9, 7.07], [7.08, 2.16, 0.54], [7.95, 3.76, 9.46], [8.13, 7.33, 9.03], [0.2, 5.76, 1.32], [4.76, 3.46, 5.47], [9.17, 9.1, 3.23], [5.39, 7.28, 2.65], [9.06, 3.33, 5.75], [3.81, 6.19, 5.12], [1.99, 6.16, 8.94], [0.26, 5.98, 4.3], [7.0, 6.92, 5.5], [6.88, 5.61, 6.64], [2.04, 6.16, 4.73], [7.04, 4.31, 3.76], [2.66, 8.46, 2.31], [0.77, 7.36, 5.56], [4.36, 3.37, 8.59], [9.25, 9.45, 0.17], [3.84, 0.03, 4.91], [5.42, 9.32, 1.2], [3.57, 0.46, 8.27], [0.1, 4.87, 6.74], [8.72, 5.02, 2.87], [1.17, 8.39, 7.06], [5.48, 2.86, 1.62], [3.23, 5.5, 1.67], [5.13, 6.96, 8.89], [6.38, 1.22, 6.33], [6.75, 0.14, 7.68], [0.4, 1.16, 3.32]], "Co": [[6.83, 3.05, 5.42], [8.73, 6.73, 6.97], [3.68, 3.52, 1.18], [1.48, 1.93, 0.98], [3.24, 0.01, 0.71], [8.76, 9.13, 7.76], [8.02, 3.95, 7.39], [2.8, 7.95, 5.53], [6.69, 2.15, 8.12], [5.24, 5.26, 2.07], [9.5, 3.61, 1.31], [8.01, 1.1, 4.19], [1.79, 2.8, 3.08], [1.16, 7.71, 3.53], [3.44, 4.47, 4.03], [7.09, 6.35, 3.15], [8.41, 1.59, 6.53], [7.2, 9.04, 5.67], [0.86, 3.03, 7.33], [1.19, 4.34, 5.15], [0.29, 9.3, 5.35], [9.03, 3.16, 3.68], [6.63, 7.71, 7.53], [6.97, 8.73, 3.04], [1.68, 6.18, 6.95], [6.27, 1.18, 2.28], [4.86, 9.25, 6.64], [5.26, 7.75, 4.74], [8.25, 5.13, 5.1], [1.0, 9.36, 1.69], [4.14, 7.38, 1.01], [5.32, 3.19, 3.54], [4.51, 2.01, 7.01], [3.91, 5.37, 8.96], [4.59, 6.56, 6.93], [6.52, 7.43, 0.8], [5.13, 8.92, 8.9], [8.64, 1.23, 1.81], [4.92, 1.62, 0.08], [3.8, 1.63, 2.47], [9.56, 5.18, 8.8], [3.19, 4.15, 6.6], [4.44, 9.04, 2.92], [5.54, 4.21, 7.22], [7.9, 5.55, 1.03], [2.99, 7.93, 8.25], [1.83, 4.56, 0.57], [2.5, 0.55, 6.56], [3.42, 6.8, 3.23], [8.8, 7.83, 1.5], [5.55, 0.95, 4.56], [5.67, 5.28, 4.97], [1.78, 7.0, 1.21], [6.8, 5.72, 8.61], [7.22, 0.18, 0.09], [7.29, 3.51, 2.03], [5.92, 3.92, 0.06], [2.21, 0.29, 3.77], [1.39, 0.26, 8.77], [9.02, 1.92, 9.0], [2.66, 2.35, 8.64]], "Ni": [[1.34, 5.19, 2.86], [0.54, 7.57, 8.9], [3.36, 2.15, 4.86], [0.91, 1.94, 5.18], [8.61, 7.52, 4.5]]}}, "density": {"method": "The volume that VASP's r²SCAN gave after the learned potential's quench.", "known_error": "Against 31 measured amorphous metals it was 3% high on average, and its root-mean-square error in a change was 9%.", "g_per_cm3": 7.99}}